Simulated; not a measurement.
{"formula": "ScMnCu4Zn2", "space_group": "P4/mmm", "property": "relaxed structure and formation energy", "method": {"name": "r²SCAN", "program": "dft", "known_error": "On magnetic metals in our tests, it missed measured formation enthalpies by 0.08 eV per atom and volumes by 2% on average. Its competing phases and elements may have used any of our builds. Put on one zero, their energies agreed within 0.13 meV per atom in nine of ten, but about one magnetic run in fifty ended in another state."}, "notes": ["A learned potential took the relaxation's first steps, and DFT finished it. No distortion of lower symmetry was looked for, except any that an order of spins or orbitals brings, so the crystal may be unstable against one.", "The hull is built from a list of measured and predicted phases of these elements, in the same method. Most of those were relaxed by a learned potential and then loosely by DFT, which in a few left the potential's cell as it was.", "In our tests the cohesive energies of 22 transition metals missed by 0.4 eV per atom on average, and a compound carries its elements' errors in proportion.", "The states at the Fermi level are averaged over about 0.1 eV.", "A label such as Zn1 counts that element's sites, in the structure's order.", "Our list of phases has no other structure of this formula, so none was compared.", "r²SCAN can give a metal moments that are too large, or that the real one lacks, and can choose the wrong order."], "structure": {"cell": {"a": 4.272, "c": 5.969}, "sites": [["Sc", "1a", 0, 0, 0], ["Mn", "1d", 0.5, 0.5, 0.5], ["Cu", "4i", 0, 0.5, 0.2665], ["Zn", "1b", 0, 0, 0.5], ["Zn", "1c", 0.5, 0.5, 0]], "relaxed_in": "r²SCAN", "before_relaxation": {"source": "a calculated one from the Open Quantum Materials Database", "space_group": "P4/mmm", "cell": {"a": 4.252, "c": 6.045}, "sites": [["Sc", "1a", 0, 0, 0], ["Mn", "1d", 0.5, 0.5, 0.5], ["Cu", "4i", 0, 0.5, 0.2678], ["Zn", "1b", 0, 0, 0.5], ["Zn", "1c", 0.5, 0.5, 0]]}}, "values": {"formation_energy_eV_per_atom": -0.147, "energy_above_hull_meV_per_atom": 72, "cohesive_energy_eV_per_atom": 3.37, "band_gap_eV": 0.0, "states_at_fermi_level_per_eV_per_atom": 0.43, "unenhanced_sommerfeld_coefficient_mJ_per_K2_per_mol_of_atoms": 1.02, "density_g_per_cm3": 7.39, "volume_Å3_per_atom": 13.62, "magnetic_order": "antiferromagnetic", "kind_of_order_is_decided_in_this_method": true, "net_moment_μB_per_formula_unit": 0.0, "dimensions_of_bonding": 3, "is_polar": false, "nearest_neighbours_Å": {"Cu–Zn": 2.55, "Mn–Cu": 2.55, "Sc–Cu": 2.66}, "neighbours": {"Sc": "8 Cu at 2.66 Å and 6 Zn (2 at 2.98 and 4 at 3.02 Å)", "Mn": "8 Cu at 2.55 Å and 6 Zn (2 at 2.98 and 4 at 3.02 Å)", "Cu": "2 Mn at 2.55 Å, 4 Zn (2 at 2.55 and 2 at 2.66 Å), 2 Sc at 2.66 Å and 5 Cu (1 at 2.79 and 4 at 3.02 Å)", "Zn1": "8 Cu at 2.55 Å and 2 Sc at 2.98 Å", "Zn2": "8 Cu at 2.66 Å, 2 Mn at 2.98 Å and 4 Sc at 3.02 Å"}, "lowest_mixture_of_other_formulas": [{"formula": "Sc2Cu7Zn3", "space_group": "Cm", "share_of_atoms": 0.651, "formation_energy_eV_per_atom": -0.251, "structure_is_from": "our own calculations"}, {"formula": "Mn2Cu", "space_group": "I4/mmm", "share_of_atoms": 0.188, "formation_energy_eV_per_atom": -0.118, "structure_is_from": "our own calculations"}, {"formula": "ScCu5Zn7", "space_group": "Imm2", "share_of_atoms": 0.13, "formation_energy_eV_per_atom": -0.186, "structure_is_from": "Alexandria"}, {"formula": "Sc6Cu7Zn16", "space_group": "Fm-3m", "share_of_atoms": 0.031, "formation_energy_eV_per_atom": -0.318, "structure_is_by_analogy": true}], "energy_above_that_mixture_meV_per_atom": 72}, "notes_on_the_results": {"notes": ["The formation energy is relative to hcp Sc (ferromagnetic in r²SCAN, unlike the real metal; the moments lower that metal by about 40 meV per Sc atom), antiferromagnetic δ-Mn (lower in r²SCAN than its usual form), fcc Cu and hcp Zn."]}, "run_times": {"relaxation_and_ground_state": ["The learned potential PET-OMat, first guess at the structure, which DFT may not use (8 atoms): 8 s on 4 vCPUs (Intel Xeon).", "r²SCAN single point, 9 runs (spin-polarised): from 9 s (8 atoms, 96 k-points) to 52 s (16 atoms, 196 k-points, light settings) on 4 vCPUs (Intel Xeon), summing to 4.8 min.", "r²SCAN single point, 3 runs (16 atoms, spin-polarised): from 14 s (256 k-points, light settings) to 34 s (384 k-points) on 16 vCPUs, summing to 70 s.", "r²SCAN relaxation (8 atoms, 360 k-points, spin-polarised, 4 steps): 10 s on 16 vCPUs (Intel Xeon).", "r²SCAN single point with band energies (16 atoms, 384 k-points, bands at 121 k-points, spin-polarised): 64 s on 16 vCPUs (Intel Xeon).", "Together these used 58 vCPU-minutes."]}}